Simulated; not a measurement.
{"formula": "Ti3FeAl3Ge2", "space_group": "P-62m", "property": "plasma frequency and Fermi velocity", "method": {"name": "r²SCAN", "program": "The DFT code and BoltzTraP2 26.3.1", "known_error": "In our tests on 28 metals, its plasma frequencies missed the measured ones by 13% in the median and were mostly too high, most of all in the magnets Fe and FeSn, at 1.7 and 2.6 times the measured."}, "notes": ["BoltzTraP2 interpolated the bands from 396 irreducible k-points. The sums over the Fermi surface are at 300 K, without spin–orbit coupling. The plasma frequency is Drude's, unscreened. All electrons are taken to have one mean free path λ, which isn't calculated. Correlations that make electrons heavier are left out.", "These are the figures of the magnetic order that is given, and can change much with that order.", "The remaining notes are on the crystal's structure and ground state.", "r²SCAN puts the magnetic metals Cr, Fe and Co too low in energy beside many of their compounds, so one that has been made can seem unstable, most of all where that element is among its competing phases.", "r²SCAN can give a metal moments that are too large, or that the real one lacks, and can choose the wrong order."], "values": {"plasma_frequency_eV": 1.99, "rms_fermi_velocity_1e5_m_per_s": 2.27, "resistivity_times_mean_free_path_1e-16_ohm_m2": 33.7, "lowest_plasma_frequency_eV": 0.99, "highest_plasma_frequency_eV": 2.33, "resistivity_times_mean_free_path_along_best_axis_1e-16_ohm_m2": 25.6, "resistivity_times_mean_free_path_along_worst_axis_1e-16_ohm_m2": 92.3}, "structure": {"cell": {"a": 6.474, "c": 3.767}, "sites": [["Ti", "3f", 0.3875, 0, 0], ["Fe", "1a", 0, 0, 0], ["Al", "3g", 0.7603, 0, 0.5], ["Ge", "2d", "1/3", "2/3", 0.5]], "relaxed_in": "r²SCAN", "starting_structure": "a calculated one from the Alexandria database"}, "ground_state": {"method": "r²SCAN", "program": "dft", "energy_above_hull_meV_per_atom": 79, "magnetic_order": "antiferromagnetic"}, "notes_on_the_results": {"notes": ["The plasma frequency is 2.33 eV in the ab plane and 0.99 along c, with a root mean square of 1.99. On their own k-mesh, these sums have 0.45 states per eV and atom at the Fermi level.", "The resistivity times λ is 25.6 × 10⁻¹⁶ Ω m² in the ab plane and 92.3 along c, with a harmonic mean of 33.7."]}, "run_times": {"this_property": ["r²SCAN single point with band energies, 7 runs (18 atoms, 448 k-points, spin-polarised): from 38 s (bands at 70 k-points) to 2.2 min (bands at 320 k-points) on 16 vCPUs (AMD EPYC), summing to 11 min.", "BoltzTraP2, band interpolation and Boltzmann transport, 4 runs (18 atoms, 16 bands): from 3 s (32 irreducible k-points) to 8 s (396 irreducible k-points) on 4 vCPUs (AMD EPYC), summing to 19 s.", "Together these used 2.8 vCPU-hours."]}}